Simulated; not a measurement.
{"formula": "Zr6FeSb2", "space_group": "P-62m", "property": "electron–phonon coupling and superconductivity", "method": {"name": "An attempt at harmonic phonons and their coupling to the electrons by linear response in r²SCAN, without spin–orbit coupling, and then at the isotropic Eliashberg equations, with an assumed μ* of 0.13, the conventional value (arXiv:cond-mat/9604124), which we take at the phonons' root mean square energy", "program": "dft", "known_error": "In our tests on 39 superconductors it gave 0.3 to 5.5 times the measured transition temperature, and typically 1.3 times, on 20 its λ was typically 1.5 times the value inferred from experiment, and a few metals that hardly superconduct, or don't, got transitions of up to 12 K."}, "notes": ["Spin fluctuations are left out, and if they are strong here they would lower the transition, or remove it.", "The remaining notes are on the crystal's structure and ground state.", "r²SCAN can give a metal moments that are too large, or that the real one lacks, and can choose the wrong order."], "caution": "Some of these results are doubtful; see the notes after them.", "values": {"electron_phonon_coupling_lambda": null, "superconducting_temperature_K": null}, "structure": {"cell": {"a": 7.773, "c": 3.699}, "sites": [["Zr", "3f", 0.4039, 0, 0], ["Zr", "3g", 0.7605, 0, 0.5], ["Fe", "1a", 0, 0, 0], ["Sb", "2d", "1/3", "2/3", 0.5]], "relaxed_in": "r²SCAN", "starting_structure": "a calculated one from the Materials Project"}, "ground_state": {"method": "r²SCAN", "program": "dft", "energy_above_hull_meV_per_atom": 0, "magnetic_order": "antiferromagnetic"}, "notes_on_the_results": {"notes": ["No value is given. The ground state has moments, which a run in PBEsol didn't keep, and this calculation is of the crystal without them.", "The run's numbers follow all the same. They may be far off.", "The DFT code relaxed the crystal again in r²SCAN, where its volume is 1.1% smaller and its cell's proportions change by 3%. Linear response gave its harmonic phonons and their coupling to the electrons, on a mesh that stands for a supercell 14 Å wide. The electrons' smearing of 0.4 eV, with which the phonons were calculated, can hide a weak charge-density wave. For the sums over the Fermi surface, the phonons and their coupling were interpolated onto a much denser mesh.", "Coupling: λ = 1.09, with 0.84 states per eV per atom at r²SCAN's Fermi level. The phonons that couple have a logarithmic mean of 10.8 meV and a root mean square of 13.4 meV, so λ⟨ω²⟩ = 195 meV². That product goes inversely as the mass of the atoms that move, so it weighs light atoms most, and compares the strength of scattering only between crystals of like masses. The highest phonon is 28.5 meV.", "Phonons under 10.1 meV give half of λ. By wavevector, the 33% of the zone that couples most strongly gives half. The three lowest of the 27 branches give 50%. By the atoms that move, Zr gives 0.69, Fe gives 0.25 and Sb gives 0.15.", "Transition: the isotropic Eliashberg equations give 8.5 K with an assumed repulsion of μ* = 0.13 at the phonons' root mean square energy, 10.1 K with 0.10 and 7.1 K with 0.16. McMillan's formula gives 8.6 K, and Allen and Dynes's 9.2 K.", "The anisotropic equations, which let the gap vary over the Fermi surface as it can in a clean crystal, and follow the density of states away from the Fermi level, give 8.9 K. At a quarter of that temperature, the middle 90% of the states at the Fermi level have gaps of 1.03 to 1.76 meV, a spread of 50% of their mean.", "The coupling makes the electrons 1 + λ = 2.09 times as heavy, and with that their heat capacity over the temperature is γ = 37.14 mJ/(mol K²) per formula unit. The bands alone give a plasma energy of E = 2.9 eV and a Fermi speed of v = 0.29 × 10⁶ m/s, in the mean over directions. Without defects, the London penetration depth is then ħc√(1 + λ)/E = 97 nm. Mitrović's fit gives a superconducting gap of Δ = 1.44 meV for the isotropic transition, and so a coherence length of ħv/(πΔ(1 + λ)) = 20.2 nm.", "With an eighth of the points on the mesh for the Fermi surface, λ comes out 4% lower, and the transition 0.7 K lower. The full mesh's density of states is within 3% of the converged one. The phonons' own mesh wasn't refined."]}, "run_times": {"this_property": ["r²SCAN single point, 2 runs (9 atoms): 10 s (54 k-points) and 31 s (686 k-points) on 4 vCPUs (AMD EPYC).", "r²SCAN relaxation (9 atoms, 250 k-points, 6 steps): 35 s on 4 vCPUs (AMD EPYC).", "r²SCAN DFPT electron–phonon coupling with its ground state, Boltzmann resistivity and Eliashberg equations (9 atoms, 128 k-points, 16-point q-mesh, 3,456-point fine k- and q-mesh): 69 min on 60 vCPUs (Intel Xeon).", "Together these used 69 vCPU-hours."]}}